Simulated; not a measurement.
{"formula": "La2PdAl", "space_group": "P4/mmm", "property": "optical response and colour of a metal", "method": {"name": "r²SCAN", "program": "dft", "known_error": "In our tests on 21 metals, its reflectance near 633 nm missed the measured one by 4 percentage points in the median, but by 19 to 28 in copper, TiN and AuAl₂, and in an earlier test by 38 in VN."}, "notes": ["The spectrum is that of independent particles, without local fields or spin–orbit coupling. The free electrons' damping isn't calculated, but taken as 0.1 eV. The transitions between bands are smeared by 0.1 eV, and their lifetimes, which would smooth peaks and dips, are left out.", "A reflectance is a flat surface's at normal incidence, and the colour is that of its mirror reflection in daylight. They and ε are means over polarisations. The film is free-standing and has that mean ε, and the sunlight is AM1.5G. The sphere is far smaller than the wavelength, and a value for a range is a mean over photon energy.", "r²SCAN misplaces the f levels of La, so the transitions from or to them are unreliable.", "The lowest plasmon is taken as the first energy at which ε₁ rises through zero with an ε₂ under 2, or under 5 if that zero is sharp. The strongest peak of energy loss can lie far higher. Over 8 eV ε₁ often grazes zero, so the plasmon can be many eV wide, and another zero could have counted. Its energy hasn't been tested against measurement."], "structure": {"cell": {"a": 3.684, "c": 7.733}, "sites": [["La", "2g", 0, 0, 0.2346], ["Pd", "1c", 0.5, 0.5, 0], ["Al", "1d", 0.5, 0.5, 0.5]], "relaxed_in": "r²SCAN", "starting_structure": "a calculated one from the Alexandria database"}, "values": {"unscreened_plasma_energy_of_free_electrons_eV": 3.57, "least_unscreened_plasma_energy_over_polarisations_eV": 3.51, "polarisation_of_plasmon_and_onset": "none, as they are those of the mean ε", "lowest_plasmon_eV": 11.43, "interband_onset_eV": null, "reflectance_percent": {"450 nm": 55, "550 nm": 59, "633 nm": 62, "650 nm": 62}, "permittivity_at_633_nm": {"ε1": -7.0, "ε2": 24}, "interband_ε2": {"0.5 eV": 51, "0.75 eV": 43, "1 eV": 30, "1.25 eV": 21, "1.5 eV": 33, "2 eV": 22, "3 eV": 11, "5 eV": 9.0}, "plasmonic_quality_−ε1/ε2_at_633_nm": 0.3, "colour_CIELAB": {"L*": 81, "a*": 2, "b*": 5, "C*": 5}, "sunlight_absorbed_by_an_opaque_piece_percent": 41, "daylight_through_a_10_nm_film_percent": 25, "width_of_hyperbolic_range_eV": 0.0, "absorption_of_a_small_sphere_in_water_um2_per_um3": {"400 to 700 nm": 18, "700 to 1350 nm": 4.8}, "mean_interband_ε2_from_800_to_2500_nm": 34}, "ground_state": {"method": "r²SCAN", "program": "dft", "energy_above_hull_meV_per_atom": 99, "magnetic_order": "none"}, "notes_on_the_results": {"notes": ["The free electrons' plasma energy is 3.57 eV (3.6 across c and 3.5 along c). The mean ε₁ first rises through zero at 1.17 eV, but with an ε₂ of 21 that is too damped to count as a plasmon. The lowest zero that is sharp, or has little loss, is the plasmon at 11.43 eV.", "Up to 8 eV, the mean ε₂ of the transitions between bands has a local peak of 33 at 1.6 eV. It is already over 1 at 0.3 eV, the lowest energy that is looked at, so no onset is given. A clear window, in which it stays under 1 just above the plasmon, is looked for only where the plasmon lies under 5 eV.", "At 633 nm, depending on the polarisation, it reflects 60% across c and 67% along c, a contrast of 7 points.", "The absorption of a small sphere of it in water has no strong, clear peak between 0.5 and 5 eV, but rises to 54 μm² per μm³ by 5 eV. The sphere's plasmon needs ε₁ near −3.5 and a small ε₂.", "From 4.81 eV to 5.08 eV, ε₁ is negative for one polarisation and positive for another, and that is the widest of several such stretches. But to count as hyperbolic it has to be larger in size than ε₂ in both, and no such range is 0.05 eV wide. Within that stretch it comes nearest at 4.96 eV, where ε is −2.3 + 8.8i across c and 1.5 + 8.2i along c."]}, "run_times": {"this_property": ["r²SCAN single point with independent-particle optics (4 atoms, 576 k-points, 82 bands, k·p interpolation between the k-points): 27 s on 4 vCPUs (AMD EPYC)."]}}